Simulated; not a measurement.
{"formula": "CH3CsN2O", "space_group": "P2_12_12_1", "property": "electric field gradients and quadrupole couplings", "method": {"name": "r²SCAN+rVV10", "program": "dft", "known_error": "In our tests on 74 crystals, 83 quadrupole couplings of various elements lay typically 10% from the measured ones, and within 25% four times in five, though small ones can be far off."}, "notes": ["The gradients are for atoms at rest. Vzz is the tensor's principal value of largest size. A coupling is the size of eQVzz/h, for the isotope's tabulated quadrupole moment Q (Stone, IAEA, INDC(NDS)-0833, 2021). A site's number counts its element's sites in the structure's order.", "Our tests had no ²H, and no ¹⁴N in a molecule. Where water or a CH₃, NH₃ or NH₄ group turns, a measured coupling is an average, and can be far smaller.", "The remaining notes are on the crystal's structure and ground state.", "The gap in r²SCAN+rVV10 is typically 20 to 30% too narrow, by our tests."], "caution": "Some of these results are doubtful; see the notes after them.", "structure": {"cell": {"a": 6.37, "b": 7.179, "c": 8.81}, "sites": [["Cs", "4a", 0.1526, 0.0761, 0.1279], ["C", "4a", 0.1911, 0.5842, 0.0489], ["O", "4a", 0.0406, 0.4682, 0.0627], ["N", "4a", 0.1762, 0.393, 0.6719], ["N", "4a", 0.2179, 0.6859, 0.9238], ["H", "4a", 0.0402, 0.3198, 0.6544], ["H", "4a", 0.1555, 0.229, 0.439], ["H", "4a", 0.181, 0.4929, 0.7549]], "relaxed_in": "r²SCAN+rVV10", "starting_structure": "a calculated one from the Materials Project"}, "values": {"sites": {"Cs": {"Vzz_1e21_V_per_m2": 8.26, "asymmetry": 0.51, "isotope": "133Cs", "quadrupole_coupling_size_MHz": 0.685, "highest_NQR_line_MHz": 0.143}, "C": {"Vzz_1e21_V_per_m2": 2.93, "asymmetry": 0.62}, "O": {"Vzz_1e21_V_per_m2": -12.4, "asymmetry": 0.96, "isotope": "17O", "quadrupole_coupling_size_MHz": 7.65, "highest_NQR_line_MHz": 2.04}, "N1": {"Vzz_1e21_V_per_m2": -7.32, "asymmetry": 0.32, "Vzz_axis": "at 81° to the line to its nearest atom, an H", "isotope": "14N", "quadrupole_coupling_size_MHz": 3.62, "highest_NQR_line_MHz": 3.01}, "N2": {"Vzz_1e21_V_per_m2": 5.56, "asymmetry": 0.09, "Vzz_axis": "at 36° to the line to its nearest atom, an H", "isotope": "14N", "quadrupole_coupling_size_MHz": 2.75, "highest_NQR_line_MHz": 2.12}, "H1": {"Vzz_1e21_V_per_m2": 2.95, "asymmetry": 0.21, "isotope": "2H", "quadrupole_coupling_size_MHz": 0.204, "highest_NQR_line_MHz": 0.163}, "H2": {"Vzz_1e21_V_per_m2": 3.51, "asymmetry": 0.1, "isotope": "2H", "quadrupole_coupling_size_MHz": 0.242, "highest_NQR_line_MHz": 0.188}, "H3": {"Vzz_1e21_V_per_m2": 3.01, "asymmetry": 0.18, "isotope": "2H", "quadrupole_coupling_size_MHz": 0.208, "highest_NQR_line_MHz": 0.165}}}, "ground_state": {"method": "r²SCAN+rVV10", "program": "dft", "energy_above_hull_meV_per_atom": 4, "magnetic_order": "none"}, "notes_on_the_results": {"notes": ["By Löwdin's projections, N1's p orbital along the axis of Vzz holds 1.68 electrons, and the two across it 1.29 each on average; N2's p orbital along the axis of Vzz holds 1.18 electrons, and the two across it 1.51 each on average. These counts move charge from anions to cations, so they compare only between sites with like neighbours, and to about 0.03 electron. In our tests such counts followed large changes of a gradient, but not always those of about 10%.", "Where the asymmetry is near 1, Vzz's sign and axis say little."]}, "run_times": {"this_property": ["r²SCAN+rVV10 single point with electric field gradients (32 atoms, 96 k-points): 12 s on 16 vCPUs (AMD EPYC).", "r²SCAN+rVV10 single point (32 atoms, 96 k-points): 20 s on 16 vCPUs (AMD EPYC).", "Together these used 8.5 vCPU-minutes."]}}